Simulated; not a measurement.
{"formula": "ScNbZn6", "space_group": "P4/mmm", "property": "relaxed structure and formation energy", "method": {"name": "r²SCAN", "program": "dft", "known_error": "On alloys and other crystals with few anions or none in our tests, it missed measured formation enthalpies by 0.05 eV per atom and volumes by 1.5% on average. Its competing phases and elements may have used any of our builds. Put on one zero, their energies agreed within 0.13 meV per atom in nine of ten, but about one magnetic run in fifty ended in another state."}, "notes": ["A learned potential took the relaxation's first steps, and DFT finished it. No distortion of lower symmetry was looked for, except any that an order of spins or orbitals brings, so the crystal may be unstable against one.", "The hull is built from a list of measured and predicted phases of these elements, in the same method. Most of those were relaxed by a learned potential and then loosely by DFT, which in a few left the potential's cell as it was.", "In our tests the cohesive energies of 22 transition metals missed by 0.4 eV per atom on average, and a compound carries its elements' errors in proportion.", "The states at the Fermi level are averaged over about 0.1 eV.", "A label such as Zn1 counts that element's sites, in the structure's order.", "The formation energy is relative to hcp Sc (ferromagnetic in r²SCAN, unlike the real metal; the moments lower that metal by about 40 meV per Sc atom), bcc Nb and hcp Zn.", "Our list of phases has no other structure of this formula, so none was compared."], "structure": {"cell": {"a": 3.962, "c": 7.936}, "sites": [["Sc", "1a", 0, 0, 0], ["Nb", "1b", 0, 0, 0.5], ["Zn", "1c", 0.5, 0.5, 0], ["Zn", "1d", 0.5, 0.5, 0.5], ["Zn", "4i", 0, 0.5, 0.2578]], "relaxed_in": "r²SCAN", "before_relaxation": {"source": "a calculated one from the Alexandria database", "space_group": "P4/mmm", "cell": {"a": 4.017, "c": 7.962}, "sites": [["Sc", "1a", 0, 0, 0], ["Nb", "1b", 0, 0, 0.5], ["Zn", "1c", 0.5, 0.5, 0], ["Zn", "1d", 0.5, 0.5, 0.5], ["Zn", "4i", 0, 0.5, 0.2576]]}}, "values": {"formation_energy_eV_per_atom": -0.224, "energy_above_hull_meV_per_atom": 58, "cohesive_energy_eV_per_atom": 2.63, "band_gap_eV": 0.0, "states_at_fermi_level_per_eV_per_atom": 0.49, "unenhanced_sommerfeld_coefficient_mJ_per_K2_per_mol_of_atoms": 1.15, "density_g_per_cm3": 7.07, "volume_Å3_per_atom": 15.57, "magnetic_order": "none", "dimensions_of_bonding": 3, "is_polar": false, "nearest_neighbours_Å": {"Nb–Zn": 2.76, "Zn–Zn": 2.76, "Sc–Zn": 2.8}, "neighbours": {"Sc": "12 Zn (4 at 2.80 and 8 at 2.85 Å) [cuboctahedron]", "Nb": "12 Zn (8 at 2.76 and 4 at 2.80 Å) [cuboctahedron]", "Zn1": "4 Sc at 2.80 Å and 8 Zn at 2.85 Å [cuboctahedron]", "Zn2": "8 Zn at 2.76 Å and 4 Nb at 2.80 Å [cuboctahedron]", "Zn3": "2 Nb at 2.76 Å, 8 Zn (2 at 2.76, 4 at 2.80 and 2 at 2.85 Å) and 2 Sc at 2.85 Å [cuboctahedron]"}, "shortest_distances_of_other_pairs_Å": {"Sc–Sc": 3.96, "Nb–Nb": 3.96, "Sc–Nb": 3.97}, "lowest_mixture_of_other_formulas": [{"formula": "NbZn2", "space_group": "P6_3/mmc", "share_of_atoms": 0.375, "formation_energy_eV_per_atom": -0.232, "structure_is_from": "the Materials Project"}, {"formula": "ScZn3", "space_group": "Pnma", "share_of_atoms": 0.312, "formation_energy_eV_per_atom": -0.359, "structure_is_by_analogy": true}, {"formula": "Sc3Zn17", "space_group": "Im-3", "share_of_atoms": 0.312, "formation_energy_eV_per_atom": -0.263, "structure_is_from": "the Materials Project"}], "energy_above_that_mixture_meV_per_atom": 58}, "notes_on_the_results": {"notes": ["No lower state came from starting with parallel or opposed spins."]}, "run_times": {"relaxation_and_ground_state": ["The learned potential PET-MAD, first guess at the structure, which DFT may not use (8 atoms): 11 s on 4 vCPUs (AMD EPYC).", "r²SCAN single point, 10 runs: from 7 s (8 atoms, 64 k-points, spin-polarised) to 23 s (16 atoms, 147 k-points, spin-polarised, light settings) on 4 vCPUs (AMD EPYC), summing to 1.9 min.", "r²SCAN single point, 2 runs (16 atoms, spin-polarised, light settings): 11 s (196 k-points) and 12 s (150 k-points) on 16 vCPUs (AMD EPYC).", "r²SCAN relaxation (8 atoms, 294 k-points, 4 steps): 15 s on 4 vCPUs (AMD EPYC).", "r²SCAN single point with band energies (8 atoms, 384 k-points, bands at 178 k-points): 13 s on 4 vCPUs (AMD EPYC).", "Together these used 16 vCPU-minutes."]}}